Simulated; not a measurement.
{"formula": "Ba3LaScS6", "space_group": "R-3c", "property": "refractive index and optical absorption", "method": {"name": "r²SCAN+rVV10 by independent particles, moved to HSE06's gap, without excitons, local fields, phonons or spin–orbit coupling", "program": "dft", "known_error": "In our tests on 54 crystals with direct gaps over 1.2 eV, it missed the refractive index measured below the gap by 3% on average, while Abbe numbers were about a quarter too high, and absorption near the edge was often only half the measured."}, "notes": ["r²SCAN+rVV10 misplaces the f levels of La, so the transitions from or to them are unreliable.", "The onsets share the error of HSE06's gap. In our tests on 150 semiconductors to which it gave 1 to 4 eV, HSE06 missed the measured gap by 0.3 eV on average, and was up to about 1 eV too narrow in ionic ones.", "Coordinates of k are in the reciprocal axes of the conventional cell.", "The remaining notes are on the crystal's structure and ground state.", "The gap in r²SCAN+rVV10 is typically 20 to 30% too narrow, by our tests."], "structure": {"cell": {"a": 12.09, "c": 14.207}, "sites": [["Ba", "18e", 0.3749, 0, 0.25], ["La", "6a", 0, 0, 0.25], ["Sc", "6b", 0, 0, 0], ["S", "36f", 0.0241, 0.1827, 0.3899]], "relaxed_in": "r²SCAN+rVV10", "starting_structure": "a guess, made by putting other elements into another crystal's structure, and relaxing or resizing it with learned potentials"}, "values": {"refractive_index_at_long_wavelengths": 2.32, "electronic_permittivity": 5.41, "refractive_index_at_589_nm": 2.46, "refractive_index_at_589_nm_by_polarisation": {"across c": 2.42, "along c": 2.56}, "birefringence_at_long_wavelengths": 0.097, "birefringence_at_589_nm": 0.137, "abbe_number": 11, "onset_of_direct_absorption_at_1_per_μm_eV": 3.04, "onset_above_band_gap_eV": 0.06, "onset_of_direct_absorption_at_10_per_μm_eV": 3.21, "direct_absorption_at_589_nm_per_μm": 0, "efficiency_of_an_ideal_solar_cell_0.5_μm_thick_by_direct_absorption_percent": 4.0}, "ground_state": {"method": "r²SCAN+rVV10", "program": "dft", "energy_above_hull_meV_per_atom": 0, "magnetic_order": "none"}, "notes_on_the_results": {"notes": ["Every transition is moved up by 0.62 eV, which makes the least direct gap 3.04 eV, as in HSE06. The band gap in HSE06 is 2.99 eV, and without phonons nothing is absorbed between the two.", "The transition across r²SCAN+rVV10's least direct gap, at a point near k = (0.28, 0.28, 0), is weak: its Kane energy 2|p|²/m is 0.29 eV, as a mean over polarisations (0.24 across c and 0.41 along c). The first transition at that point whose mean Kane energy is 1 eV or more lies 1.50 eV higher.", "Up to 10 eV, the mean ε₂, smoothed, has a peak of 8.0 at 7.0 eV.", "Sunlight (AM1.5G) offers 1.9 mA/cm² above the band gap of 2.99 eV, of which a film 500 nm thick on a mirror, with no reflection at its front, absorbs 1.6 by direct transitions. With only the radiative loss of a perfect absorber with that gap, a film's efficiency would be 4.0%."]}, "run_times": {"this_property": ["HSE06 single point with band energies (22 atoms, 3×3×3 k-mesh, bands at 5 k-points): 53 s on 16 vCPUs (AMD EPYC).", "r²SCAN+rVV10 single point with independent-particle optics, 2 runs (22 atoms, 32 k-points): 53 s (1 k-point for the optics, 104 empty bands) and 25 min (171 empty bands) on 4 vCPUs (AMD EPYC).", "Together these used 2.0 vCPU-hours."]}}